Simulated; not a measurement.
{"formula": "BaCa2WN4", "space_group": "Pbca", "property": "effective masses", "method": {"name": "r²SCAN without spin–orbit coupling or phonons, as the bare bands' conductivity masses, averaged over each edge's carriers at 300 K", "program": "The DFT code and BoltzTraP2 26.3.1", "known_error": "We have no test on bands as narrow as its holes', whose masses depend strongly on the functional, and whose real carriers often hop as small polarons, while in our tests the electrons' masses of 12 semiconductors were 8% off HSE06's."}, "notes": ["A carrier's mass is the harmonic mean over directions.", "The distance to the next band is the least at one k-point, among the states within 0.1 eV of the edge.", "Coordinates of k are in the reciprocal axes of the conventional cell.", "The remaining notes are on the crystal's structure and ground state.", "The gap in r²SCAN is typically 20 to 30% too narrow, by our tests."], "structure": {"cell": {"a": 9.363, "b": 11.661, "c": 10.233}, "sites": [["Ba", "8c", 0.1801, 0.1215, 0.2383], ["Ca", "8c", 0.0333, 0.1032, 0.6219], ["Ca", "8c", 0.1245, 0.6327, 0.5399], ["W", "8c", 0.1984, 0.1116, 0.9024], ["N", "8c", 0.0592, 0.0092, 0.8441], ["N", "8c", 0.1111, 0.2318, 0.9946], ["N", "8c", 0.179, 0.5279, 0.0101], ["N", "8c", 0.1992, 0.6671, 0.76]], "relaxed_in": "r²SCAN", "starting_structure": "a calculated one from the Materials Project"}, "values": {"electron_mass_mₑ": 1.9, "electron_masses_by_direction_mₑ": {"along a": 0.99, "along c": 2.0, "along b": 8.9}, "electron_density_of_states_mass_mₑ": 3.2, "effective_density_of_conduction_states_at_300_K_per_cm3": 1.4e+20, "conduction_bottom_at": "zone-boundary point k = (0, 0.5, 0)", "distance_to_the_next_conduction_band_eV": 0.0, "hole_mass_mₑ": 6.9, "hole_masses_by_direction_mₑ": {"along c": 6.2, "along b": 7.1, "along a": 7.5}, "hole_density_of_states_mass_mₑ": 10, "effective_density_of_valence_states_at_300_K_per_cm3": 8.4e+20, "valence_top_at": "Γ", "distance_to_the_next_valence_band_eV": 0.0}, "ground_state": {"method": "r²SCAN", "program": "dft", "energy_above_hull_meV_per_atom": 0, "magnetic_order": "none"}, "notes_on_the_results": {"notes": ["Two bands meet at the conduction bottom, to within 5 meV."]}, "run_times": {"this_property": ["r²SCAN single point with band energies, 7 runs (64 atoms, 8 k-points): from 8 s (bands at 1 k-point) to 3.3 min (bands at 320 k-points) on 16 vCPUs (AMD EPYC), summing to 9.9 min.", "BoltzTraP2, band interpolation and Boltzmann transport (64 atoms, 23 bands, 356 irreducible k-points): 9 s on 4 vCPUs (AMD EPYC).", "Together these used 2.6 vCPU-hours."]}}